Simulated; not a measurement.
{"series": "The ions of Zr(OH)3X, in the gas", "what_changes": "the ligand X", "about": "These values are gathered from the members' own records, and the series may have further members that aren't given here. A pair of members is compared in the methods that have both. The methods disagree on it if two put it in opposite orders, each by more than any stated margin, and it's otherwise too close to tell if one is within that margin. Signs are counted likewise. A percentage is null where the mean size is within the margin. Agreement between methods doesn't show that they're right.", "quantities": [{"quantity": "the vertical ionisation energy, in eV", "methods_and_checks": ["Single points in PySCF, in a triple-zeta basis with diffuse functions (quadruple zeta for CCSD(T)), on ωB97X-D3(BJ) structures, with a shared spin–orbit shift and, unless the value is vertical, zero-point energy. A member may never have been made. The check that follows covers only the members that are marked as within it. On 24 measured vertical ionisation energies of transition metals' compounds (d⁰ and d¹⁰ halides and oxides, metallocenes and two carbonyls), ωB97M-V is off by a mean of 0.22 eV (2.3%), which passes the limit of 5% that was set beforehand, as do its trends."], "members": [{"member": "ZrCp(OH)3 (X = Cp)", "ωB97M-V": 9.08, "PBE0-D3(BJ)": 8.95, "r²SCAN-D4": 8.75, "B2GP-PLYP-D3(BJ)": 9.09}, {"member": "ZrF(OH)3 (X = F)", "ωB97M-V": 11.51, "PBE0-D3(BJ)": 11.01, "r²SCAN-D4": 10.63, "B2GP-PLYP-D3(BJ)": 11.4, "CCSD(T)": 11.63}, {"member": "ZrCl(OH)3 (X = Cl)", "ωB97M-V": 11.08, "PBE0-D3(BJ)": 10.72, "r²SCAN-D4": 10.36, "B2GP-PLYP-D3(BJ)": 11.04, "CCSD(T)": 11.11}, {"member": "Zr(NMe2)(OH)3 (X = NMe2, dimethylamido)", "ωB97M-V": 8.02, "PBE0-D3(BJ)": 7.88, "r²SCAN-D4": 7.76, "B2GP-PLYP-D3(BJ)": 8.04, "CCSD(T)": 8.14}, {"member": "Zr(OH)4 (X = OH, hydroxo)", "ωB97M-V": 11.06, "PBE0-D3(BJ)": 10.51, "r²SCAN-D4": 10.05, "B2GP-PLYP-D3(BJ)": 11.06, "CCSD(T)": 11.18}], "agreement": {"margin": 0.05, "all methods": {"on_each_member's_sign": {"agree": 5, "disagree": 0}, "on_each_pair's_order": {"agree": 9, "disagree": 1}}, "PBE0-D3(BJ) against ωB97M-V": {"on_each_member's_sign": {"agree": 5, "disagree": 0}, "on_each_pair's_order": {"agree": 9, "disagree": 0, "too_close_to_tell": 1}, "mean_difference": -0.336, "mean_absolute_difference_as_percent_of_the_mean_size": 3.3, "mean_absolute_difference_in_changes_between_members_as_percent_of_their_mean_size": 13.4}, "r²SCAN-D4 against ωB97M-V": {"on_each_member's_sign": {"agree": 5, "disagree": 0}, "on_each_pair's_order": {"agree": 9, "disagree": 0, "too_close_to_tell": 1}, "mean_difference": -0.64, "mean_absolute_difference_as_percent_of_the_mean_size": 6.3, "mean_absolute_difference_in_changes_between_members_as_percent_of_their_mean_size": 22.8}, "B2GP-PLYP-D3(BJ) against ωB97M-V": {"on_each_member's_sign": {"agree": 5, "disagree": 0}, "on_each_pair's_order": {"agree": 9, "disagree": 0, "too_close_to_tell": 1}, "mean_difference": -0.024, "mean_absolute_difference_as_percent_of_the_mean_size": 0.4, "mean_absolute_difference_in_changes_between_members_as_percent_of_their_mean_size": 3.5}, "CCSD(T) against ωB97M-V": {"on_each_member's_sign": {"agree": 4, "disagree": 0}, "on_each_pair's_order": {"agree": 5, "disagree": 0, "too_close_to_tell": 1}, "mean_difference": 0.0975, "mean_absolute_difference_as_percent_of_the_mean_size": 0.9, "mean_absolute_difference_in_changes_between_members_as_percent_of_their_mean_size": 2.6}}}, {"quantity": "the adiabatic ionisation energy, in eV", "methods_and_checks": ["Single points in PySCF, in a triple-zeta basis with diffuse functions (quadruple zeta for CCSD(T)), on ωB97X-D3(BJ) structures, with a shared spin–orbit shift and, unless the value is vertical, zero-point energy. A member may never have been made. Each ion has the lowest form that any start reached. Other isomers weren't searched for, and may lie lower. The check that follows covers only the members that are marked as within it. On 23 measured adiabatic ionisation energies of transition metals' compounds (small oxides, carbonyls, Cp compounds and three monofluorides), ωB97M-V is off by a mean of 0.22 eV (2.9%), which passes the limit of 5% that was set beforehand, as do its trends."], "members": [{"member": "ZrCp(OH)3 (X = Cp)", "ωB97M-V": 8.21, "PBE0-D3(BJ)": 8.15, "r²SCAN-D4": 8.04, "B2GP-PLYP-D3(BJ)": 8.25}, {"member": "ZrF(OH)3 (X = F)", "ωB97M-V": 10.79, "PBE0-D3(BJ)": 10.55, "r²SCAN-D4": 10.4, "B2GP-PLYP-D3(BJ)": 10.88, "CCSD(T)": 10.97}, {"member": "ZrCl(OH)3 (X = Cl)", "note": "ZrCl(OH)3⁺ keeps 1 imaginary mode, of up to 138i cm⁻¹, which pushing the atoms that way didn't remove.", "ωB97M-V": 10.45, "PBE0-D3(BJ)": 10.27, "r²SCAN-D4": 10.18, "B2GP-PLYP-D3(BJ)": 10.48, "CCSD(T)": 10.59}, {"member": "Zr(NMe2)(OH)3 (X = NMe2, dimethylamido)", "ωB97M-V": 7.33, "PBE0-D3(BJ)": 7.22, "r²SCAN-D4": 7.15, "B2GP-PLYP-D3(BJ)": 7.36, "CCSD(T)": 7.45}, {"member": "Zr(OH)4 (X = OH, hydroxo)", "ωB97M-V": 10.33, "PBE0-D3(BJ)": 10.09, "r²SCAN-D4": 9.94, "B2GP-PLYP-D3(BJ)": 10.4, "CCSD(T)": 10.51}], "agreement": {"margin": 0.05, "all methods": {"on_each_member's_sign": {"agree": 5, "disagree": 0}, "on_each_pair's_order": {"agree": 10, "disagree": 0}}, "PBE0-D3(BJ) against ωB97M-V": {"on_each_member's_sign": {"agree": 5, "disagree": 0}, "on_each_pair's_order": {"agree": 10, "disagree": 0}, "mean_difference": -0.166, "mean_absolute_difference_as_percent_of_the_mean_size": 1.8, "mean_absolute_difference_in_changes_between_members_as_percent_of_their_mean_size": 5.3}, "r²SCAN-D4 against ωB97M-V": {"on_each_member's_sign": {"agree": 5, "disagree": 0}, "on_each_pair's_order": {"agree": 10, "disagree": 0}, "mean_difference": -0.28, "mean_absolute_difference_as_percent_of_the_mean_size": 3.0, "mean_absolute_difference_in_changes_between_members_as_percent_of_their_mean_size": 7.1}, "B2GP-PLYP-D3(BJ) against ωB97M-V": {"on_each_member's_sign": {"agree": 5, "disagree": 0}, "on_each_pair's_order": {"agree": 10, "disagree": 0}, "mean_difference": 0.052, "mean_absolute_difference_as_percent_of_the_mean_size": 0.6, "mean_absolute_difference_in_changes_between_members_as_percent_of_their_mean_size": 1.7}, "CCSD(T) against ωB97M-V": {"on_each_member's_sign": {"agree": 4, "disagree": 0}, "on_each_pair's_order": {"agree": 6, "disagree": 0}, "mean_difference": 0.155, "mean_absolute_difference_as_percent_of_the_mean_size": 1.6, "mean_absolute_difference_in_changes_between_members_as_percent_of_their_mean_size": 2.1}}}, {"quantity": "the adiabatic electron affinity, in eV", "methods_and_checks": ["Single points in PySCF, in a triple-zeta basis with diffuse functions (quadruple zeta for CCSD(T)), on ωB97X-D3(BJ) structures, with a shared spin–orbit shift and, unless the value is vertical, zero-point energy. A member may never have been made. Each ion has the lowest form that any start reached. Other isomers weren't searched for, and may lie lower. The check that follows covers only the members that are marked as within it. On 36 measured adiabatic electron affinities of transition metals' compounds (mostly oxides and carbonyls, with only two halides), ωB97M-V is off by a mean of 0.20 eV (9.8%), which passes the limit of 12% that was set beforehand, as do its trends."], "members": [{"member": "ZrCp(OH)3 (X = Cp)", "note": "In ωB97M-V the anion lies above the neutral and a free electron, so it's at best metastable.", "ωB97M-V": -0.48, "PBE0-D3(BJ)": -0.45, "r²SCAN-D4": -0.35, "B2GP-PLYP-D3(BJ)": -0.5}, {"member": "ZrF(OH)3 (X = F)", "note": "The lowest form found of ZrF(OH)3⁻ doesn't hold its electron in ωB97M-V."}, {"member": "ZrCl(OH)3 (X = Cl)", "note": "In ωB97M-V the anion lies above the neutral and a free electron, so it's at best metastable.", "ωB97M-V": -0.03, "PBE0-D3(BJ)": -0.01, "r²SCAN-D4": 0.07, "B2GP-PLYP-D3(BJ)": -0.07, "CCSD(T)": -0.02}, {"member": "Zr(NMe2)(OH)3 (X = NMe2, dimethylamido)", "note": "No form of Zr(NMe2)(OH)3⁻ was found that holds its electron and lies less than 1 eV above Zr(NMe2)(OH)3, in ωB97X-D3(BJ) and without zero-point energy."}, {"member": "Zr(OH)4 (X = OH, hydroxo)", "note": "The lowest form found of Zr(OH)4⁻ doesn't hold its electron in ωB97M-V."}], "agreement": {"margin": 0.05, "all methods": {"on_each_member's_sign": {"agree": 1, "disagree": 1}, "on_each_pair's_order": {"agree": 1, "disagree": 0}}, "PBE0-D3(BJ) against ωB97M-V": {"on_each_member's_sign": {"agree": 1, "disagree": 0, "too_close_to_tell": 1}, "on_each_pair's_order": {"agree": 1, "disagree": 0}, "mean_difference": 0.025, "mean_absolute_difference_as_percent_of_the_mean_size": 9.8, "mean_absolute_difference_in_changes_between_members_as_percent_of_their_mean_size": 2.2}, "r²SCAN-D4 against ωB97M-V": {"on_each_member's_sign": {"agree": 1, "disagree": 0, "too_close_to_tell": 1}, "on_each_pair's_order": {"agree": 1, "disagree": 0}, "mean_difference": 0.115, "mean_absolute_difference_as_percent_of_the_mean_size": 45.1, "mean_absolute_difference_in_changes_between_members_as_percent_of_their_mean_size": 6.7}, "B2GP-PLYP-D3(BJ) against ωB97M-V": {"on_each_member's_sign": {"agree": 1, "disagree": 0, "too_close_to_tell": 1}, "on_each_pair's_order": {"agree": 1, "disagree": 0}, "mean_difference": -0.03, "mean_absolute_difference_as_percent_of_the_mean_size": 11.8, "mean_absolute_difference_in_changes_between_members_as_percent_of_their_mean_size": 4.4}}}, {"quantity": "the peak of the total cross section for ionisation by electrons, in Å²", "methods_and_checks": ["The binary-encounter-Bethe (BEB) model, on PySCF's Hartree–Fock orbitals with its threshold moved to DFT's ionisation energy, or on G₀W₀'s levels from ωB97X-D3(BJ). Both have core potentials beyond Ne. On 1 measured peak cross section of a transition metal's compound, BEB on Hartree–Fock's levels is off by 0.30 Å² (2.0%), but that is too few to judge."], "members": [{"member": "ZrCp(OH)3 (X = Cp)", "BEB on Hartree–Fock's levels": 19.5, "BEB on G₀W₀'s levels": 22.8}, {"member": "ZrF(OH)3 (X = F)", "BEB on Hartree–Fock's levels": 9.79, "BEB on G₀W₀'s levels": 11.7}, {"member": "ZrCl(OH)3 (X = Cl)", "BEB on Hartree–Fock's levels": 12.2, "BEB on G₀W₀'s levels": 14.1}, {"member": "Zr(NMe2)(OH)3 (X = NMe2, dimethylamido)", "BEB on Hartree–Fock's levels": 17.1, "BEB on G₀W₀'s levels": 19.9}, {"member": "Zr(OH)4 (X = OH, hydroxo)", "BEB on Hartree–Fock's levels": 11.4, "BEB on G₀W₀'s levels": 13.1}], "agreement": {"BEB on G₀W₀'s levels against BEB on Hartree–Fock's levels": {"on_each_member's_sign": {"agree": 5, "disagree": 0}, "on_each_pair's_order": {"agree": 10, "disagree": 0}, "mean_difference": 2.32, "mean_absolute_difference_as_percent_of_the_mean_size": 16.6, "mean_absolute_difference_in_changes_between_members_as_percent_of_their_mean_size": 16.3}}}, {"quantity": "the mean static electronic polarisability, in Å³", "methods_and_checks": ["ωB97M-V without its VV10 term, in PySCF, with all electrons in x2c-TZVPPall and diffuse functions. The polarisability is the electronic part alone, from the dipole in small static fields. The check that follows covers only the members that are marked as within it. On 16 measured polarisabilities (of hydrides, halides, three metallocenes and OsO4), ωB97M-V is off by a mean of 0.31 Å³ (3.6%), which passes the limit of 6% that was set beforehand, as do its trends."], "members": [{"member": "ZrCp(OH)3 (X = Cp)", "ωB97M-V": 15.2}, {"member": "ZrF(OH)3 (X = F)", "ωB97M-V": 7.56}, {"member": "ZrCl(OH)3 (X = Cl)", "ωB97M-V": 9.87}, {"member": "Zr(NMe2)(OH)3 (X = NMe2, dimethylamido)", "ωB97M-V": 13.3}, {"member": "Zr(OH)4 (X = OH, hydroxo)", "ωB97M-V": 8.4}]}]}